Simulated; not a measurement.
{"formula": "AcURu2", "space_group": "R-3m", "property": "optical response and colour of a metal", "method": {"name": "r²SCAN", "program": "dft", "known_error": "In our tests on 21 metals, its reflectance near 633 nm missed the measured one by 4 percentage points in the median, but by 19 to 28 in copper, TiN and AuAl₂, and in an earlier test by 38 in VN."}, "notes": ["The spectrum is that of independent particles, without local fields or spin–orbit coupling. The free electrons' damping isn't calculated, but taken as 0.1 eV. The transitions between bands are smeared by 0.1 eV, and their lifetimes, which would smooth peaks and dips, are left out.", "A reflectance is a flat surface's at normal incidence, and the colour is that of its mirror reflection in daylight. They and ε are means over polarisations. The film is free-standing and has that mean ε, and the sunlight is AM1.5G. The sphere is far smaller than the wavelength, and a value for a range is a mean over photon energy.", "These are the figures of the magnetic order that is given, and can change much with that order. The plasma energy and colour can be far off if the moments are false. Correlation, which makes the electrons of a narrow f band heavier, is left out, so the real plasma energies are probably lower. r²SCAN misplaces the f levels of uranium, so the transitions from or to them are unreliable.", "The lowest plasmon is taken as the first energy at which ε₁ rises through zero with an ε₂ under 2, or under 5 if that zero is sharp. The strongest peak of energy loss can lie far higher. Over 8 eV ε₁ often grazes zero, so the plasmon can be many eV wide, and another zero could have counted. Its energy hasn't been tested against measurement.", "The remaining notes are on the crystal's structure and ground state.", "A partly filled 5f shell has several states in r²SCAN, and a calculation can end in one that is up to 0.1 eV per atom above the lowest, with another gap and another ranking of the magnetic orders. In our tests, r²SCAN's volumes for metals with moments on uranium ran from 4% too small to 7% too large.", "DFT can miss strong correlation in the 5f bands of uranium, so the real states at the Fermi level may be quite different.", "r²SCAN can give a metal moments that are too large, or that the real one lacks, and can choose the wrong order."], "caution": "The crystal's structure or ground state is in some doubt; see the notes after the results.", "structure": {"cell": {"a": 4.377, "c": 17.699}, "sites": [["Ac", "3a", 0, 0, 0], ["U", "3b", 0, 0, 0.5], ["Ru", "6c", 0, 0, 0.2]], "relaxed_in": "r²SCAN", "starting_structure": "a calculated one from the Alexandria database"}, "values": {"unscreened_plasma_energy_of_free_electrons_eV": 2.64, "least_unscreened_plasma_energy_over_polarisations_eV": 1.87, "polarisation_of_plasmon_and_onset": "across c", "lowest_plasmon_eV": 13.58, "interband_onset_eV": null, "reflectance_percent": {"450 nm": 52, "550 nm": 55, "633 nm": 58, "650 nm": 58}, "permittivity_at_633_nm": {"ε1": 5.1, "ε2": 32}, "interband_ε2": {"0.5 eV": 32, "0.75 eV": 35, "1 eV": 37, "1.25 eV": 36, "1.5 eV": 33, "2 eV": 31, "3 eV": 20, "5 eV": 12}, "colour_CIELAB": {"L*": 79, "a*": 1, "b*": 3, "C*": 3}, "sunlight_absorbed_by_an_opaque_piece_percent": 44, "daylight_through_a_10_nm_film_percent": 16, "width_of_hyperbolic_range_eV": 0.0, "absorption_of_a_small_sphere_in_water_um2_per_um3": {"400 to 700 nm": 11, "700 to 1350 nm": 3.2}, "mean_interband_ε2_from_800_to_2500_nm": 35}, "ground_state": {"method": "r²SCAN", "program": "dft", "energy_above_hull_meV_per_atom": 0, "magnetic_order": "ferromagnetic"}, "notes_on_the_results": {"notes": ["The free electrons' plasma energy is 2.64 eV (2.9 across c and 1.9 along c). The plasmon is given for light polarised across c, where the crystal conducts best. That polarisation's ε₁ first rises through zero at 0.38 eV, but with an ε₂ of 53 that is too damped to count as a plasmon. The lowest zero that is sharp, or has little loss, is the plasmon at 13.58 eV.", "For light polarised across c, the ε₂ of the transitions between bands is already over 1 at 0.3 eV, the lowest energy that is looked at, so no onset is given. A clear window, in which it stays under 1 just above the plasmon, is looked for only where the plasmon lies under 5 eV.", "At 633 nm, by axis, ε is 4.9 + 37i across c and 5.5 + 21i along c. Depending on the polarisation, it reflects 61% across c and 51% along c, a contrast of 10 points.", "The absorption of a small sphere of it in water has no strong, clear peak between 0.5 and 5 eV, but rises to 44 μm² per μm³ by 5 eV. The sphere's plasmon needs ε₁ near −3.5 and a small ε₂.", "From 2.31 eV to 4.10 eV, ε₁ is negative for one polarisation and positive for another, and that is the widest of several such stretches. But to count as hyperbolic it has to be larger in size than ε₂ in both, and no such range is 0.05 eV wide. Within that stretch it comes nearest at 3.49 eV, where ε is −5.9 + 22i across c and 4.0 + 15i along c.", "The remaining notes are on the crystal's structure and ground state.", "The ground state's moments on uranium are the spins alone, without the orbital moments that spin–orbit coupling brings. The real moments on uranium, and their order, may be quite different, and in many such metals they vanish.", "Spin–orbit coupling takes the ground state's density of states at the Fermi level from 0.64 to 0.88 per eV per atom. So large a change may come from a sharp peak, and is then unreliable."]}, "run_times": {"this_property": ["r²SCAN single point with independent-particle optics (4 atoms, 2,704 k-points, 62 empty bands, k·p interpolation between the k-points, spin-polarised): 37 min on 16 vCPUs (Intel Xeon)."]}}